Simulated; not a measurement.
{"formula": "ScZrTaO6", "space_group": "P4_2nm", "property": "infrared spectrum", "method": {"name": "r²SCAN, from the harmonic vibrations at Γ and the Born charges", "program": "dft", "known_error": "In our tests of r²SCAN on 200 measured infrared and Raman lines of 41 crystals, half of the frequencies were within 1.6% and nine in ten within 7%, soft ones worst, but no intensity was compared with a measurement."}, "notes": ["By symmetry, the optical modes are 3B1 + 9B2, seen in Raman spectra alone; 8A1 + 14E, seen in both Raman and infrared spectra; and 3A2, seen in neither.", "Only a few kinds of bond are examined in naming a mode's motion, so it may also stretch others.", "The lines are at their harmonic, transverse frequencies. Stability away from Γ wasn't calculated. Intensities are areas, averaged over directions and for a mole of the formula as it's written. A relative one has the largest as 100, and is null where symmetry forbids the line. Brackets give the direction of the field that is absorbed. Only the main shares of the kinetic energy are given.", "The values leave out spin–orbit coupling.", "The remaining notes are on the crystal's structure and ground state.", "In a wide-gap oxide of Ti, V, Nb, Ta, Mo or W, the gap in r²SCAN is typically 0 to 15% below the measured edge of absorption, by our tests."], "values": {"infrared_active_lines": 22, "strongest_line_cm-1": 269, "its_intensity_km_per_mol": 4710, "total_intensity_km_per_mol": 14040, "highest_polar_longitudinal_frequency_cm-1": 804, "lines": [{"frequency_cm-1": 65, "symmetry": "E (⊥ c)", "relative_intensity": 0, "raman_active": true, "kinetic_energy": "Ta 63%, Zr 34%"}, {"frequency_cm-1": 121, "symmetry": "B2", "relative_intensity": null, "raman_active": true, "kinetic_energy": "Ta 56%, Zr 26%"}, {"frequency_cm-1": 122, "symmetry": "E (⊥ c)", "relative_intensity": 0, "raman_active": true, "kinetic_energy": "Sc 43%, Zr 35%"}, {"frequency_cm-1": 127, "symmetry": "B1", "relative_intensity": null, "raman_active": true, "kinetic_energy": "O 100%"}, {"frequency_cm-1": 192, "symmetry": "A2", "relative_intensity": null, "raman_active": false, "kinetic_energy": "O 100%"}, {"frequency_cm-1": 198, "symmetry": "E (⊥ c)", "relative_intensity": 39, "raman_active": true, "kinetic_energy": "O 49%, Zr 42%"}, {"frequency_cm-1": 209, "symmetry": "A2", "relative_intensity": null, "raman_active": false, "kinetic_energy": "O 100%"}, {"frequency_cm-1": 214, "symmetry": "E (⊥ c)", "relative_intensity": 42, "raman_active": true, "kinetic_energy": "Ta 47%, O 45%"}, {"frequency_cm-1": 242, "symmetry": "B2", "relative_intensity": null, "raman_active": true, "kinetic_energy": "Zr 44%, Ta 33%, O 16%"}, {"frequency_cm-1": 251, "symmetry": "E (⊥ c)", "relative_intensity": 0, "raman_active": true, "kinetic_energy": "Sc 47%, O 34%, Zr 17%"}, {"frequency_cm-1": 264, "symmetry": "E (⊥ c)", "relative_intensity": 15, "raman_active": true, "kinetic_energy": "O 75%"}, {"frequency_cm-1": 269, "symmetry": "A1 (∥ c)", "relative_intensity": 100, "raman_active": true, "kinetic_energy": "O 74%, Zr 17%", "motion": "stretches Zr–O and Ta–O"}, {"frequency_cm-1": 277, "symmetry": "A1 (∥ c)", "relative_intensity": 0, "raman_active": true, "kinetic_energy": "Zr 47%, Ta 47%"}, {"frequency_cm-1": 290, "symmetry": "E (⊥ c)", "relative_intensity": 1, "raman_active": true, "kinetic_energy": "O 69%, Sc 23%"}, {"frequency_cm-1": 308, "symmetry": "E (⊥ c)", "relative_intensity": 8, "raman_active": true, "kinetic_energy": "Sc 50%, Zr 20%, Ta 16%"}, {"frequency_cm-1": 313, "symmetry": "B1", "relative_intensity": null, "raman_active": true, "kinetic_energy": "O 100%"}, {"frequency_cm-1": 338, "symmetry": "B2", "relative_intensity": null, "raman_active": true, "kinetic_energy": "Sc 64%, O 18%, Zr 17%"}, {"frequency_cm-1": 341, "symmetry": "A1 (∥ c)", "relative_intensity": 3, "raman_active": true, "kinetic_energy": "Sc 83%"}, {"frequency_cm-1": 375, "symmetry": "B1", "relative_intensity": null, "raman_active": true, "kinetic_energy": "O 100%"}, {"frequency_cm-1": 398, "symmetry": "E (⊥ c)", "relative_intensity": 0, "raman_active": true, "kinetic_energy": "O 94%", "motion": "stretches Zr–O"}, {"frequency_cm-1": 407, "symmetry": "A2", "relative_intensity": null, "raman_active": false, "kinetic_energy": "O 100%"}, {"frequency_cm-1": 408, "symmetry": "B2", "relative_intensity": null, "raman_active": true, "kinetic_energy": "O 95%"}, {"frequency_cm-1": 410, "symmetry": "E (⊥ c)", "relative_intensity": 10, "raman_active": true, "kinetic_energy": "O 97%"}, {"frequency_cm-1": 434, "symmetry": "E (⊥ c)", "relative_intensity": 0, "raman_active": true, "kinetic_energy": "O 99%"}, {"frequency_cm-1": 467, "symmetry": "E (⊥ c)", "relative_intensity": 45, "raman_active": true, "kinetic_energy": "O 92%", "motion": "stretches Ta–O and Zr–O"}, {"frequency_cm-1": 494, "symmetry": "A1 (∥ c)", "relative_intensity": 0, "raman_active": true, "kinetic_energy": "O 100%"}, {"frequency_cm-1": 494, "symmetry": "E (⊥ c)", "relative_intensity": 29, "raman_active": true, "kinetic_energy": "O 98%", "motion": "stretches Ta–O and Zr–O"}, {"frequency_cm-1": 518, "symmetry": "A1 (∥ c)", "relative_intensity": 1, "raman_active": true, "kinetic_energy": "O 100%"}, {"frequency_cm-1": 546, "symmetry": "E (⊥ c)", "relative_intensity": 0, "raman_active": true, "kinetic_energy": "O 99%", "motion": "stretches Ta–O"}, {"frequency_cm-1": 559, "symmetry": "B2", "relative_intensity": null, "raman_active": true, "kinetic_energy": "O 95%"}, {"frequency_cm-1": 594, "symmetry": "B2", "relative_intensity": null, "raman_active": true, "kinetic_energy": "O 100%", "motion": "stretches Zr–O and Ta–O"}, {"frequency_cm-1": 612, "symmetry": "A1 (∥ c)", "relative_intensity": 0, "raman_active": true, "kinetic_energy": "O 100%", "motion": "stretches Ta–O and Zr–O"}, {"frequency_cm-1": 676, "symmetry": "B2", "relative_intensity": null, "raman_active": true, "kinetic_energy": "O 85%", "motion": "stretches Zr–O"}, {"frequency_cm-1": 688, "symmetry": "A1 (∥ c)", "relative_intensity": 1, "raman_active": true, "kinetic_energy": "O 100%"}, {"frequency_cm-1": 714, "symmetry": "B2", "relative_intensity": null, "raman_active": true, "kinetic_energy": "O 88%", "motion": "stretches Ta–O"}, {"frequency_cm-1": 801, "symmetry": "A1 (∥ c)", "relative_intensity": 0, "raman_active": true, "kinetic_energy": "O 100%", "motion": "stretches Ta–O"}, {"frequency_cm-1": 830, "symmetry": "B2", "relative_intensity": null, "raman_active": true, "kinetic_energy": "O 99%", "motion": "stretches Ta–O and Zr–O"}]}, "structure": {"cell": {"a": 4.799, "c": 9.518}, "sites": [["Sc", "2a", 0, 0, 0], ["Zr", "2a", 0, 0, 0.333], ["Ta", "2a", 0, 0, 0.6671], ["O", "4c", 0.1907, 0.1907, 0.5089], ["O", "4c", 0.1918, 0.1918, 0.8252], ["O", "4c", 0.205, 0.205, 0.1688]], "relaxed_in": "r²SCAN", "starting_structure": "a calculated one from the Alexandria database"}, "ground_state": {"method": "r²SCAN", "program": "dft", "energy_above_hull_meV_per_atom": 37, "magnetic_order": "none"}, "notes_on_the_results": {"notes": ["The Born charges, as means over directions and each element's atoms, are 4.33 for Sc, 5.87 for Zr, 7.05 for Ta and −2.87 for O. A line's dipole needn't follow from the mean Born charges, since their principal values run from −4.77 to −1.31 for O."]}, "run_times": {"this_property": ["r²SCAN DFPT Γ-point phonons, permittivity and Born charges with their ground state (18 atoms, 75 k-points, further k-points of its own for the field's response): 45 s on 16 vCPUs (Intel Xeon)."]}}